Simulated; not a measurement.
{"property": "core-level binding energies and their shifts (XPS)", "surface": "bare CoSi₂(111), ending in a Si–Co–Si trilayer", "species": "HfCl4 (hafnium tetrachloride), after a reaction on the surface. It is split into Cl3Hf (bonded to the surface's Co and Si) and Cl (bonded to the surface's Co and Si). Within the adsorbate 1 Hf–Cl bond opened.", "structure_from": "r²SCAN+rVV10 in our DFT code relaxed it, after a search with a learned potential. That search was for the whole adsorbate and met this product on the way, so other products may lie lower, and the barrier to it wasn't calculated. In that functional it lies at -1.61 eV from the clean slab and the free adsorbate.", "series": ["Core levels of the products of the adsorption of compounds of Hf on bare CoSi₂(111), ending in a Si–Co–Si trilayer, changing the ligands", "Core levels of the products of the adsorption of the compounds MCl4 on bare CoSi₂(111), ending in a Si–Co–Si trilayer, changing the central atom M", "Core levels of the products of the adsorption of HfCl4 on bare silicides and aluminides, changing the compound"], "slab": "The slab was cut from the bulk crystal, with 3 Si–Co–Si trilayers. The lowest is held at the bulk's places. Here its cell has 54 Si, 27 Co, Hf and 4 Cl in all, on 1.10 nm², which makes 0.91 of the added species per nm².", "definition": "A binding energy is the energy that takes one electron out of that atom's core shell, with the other electrons relaxed and the nuclei held, as in the main line of an X-ray photoelectron spectrum (XPS). It counts from the Fermi level. For a shift from a gas, the clean face's work function is added. A shift is this line less the other, so that a positive one is a higher binding energy. Its initial-state part is the change in the depth of the shell's Kohn–Sham level without a hole, and its final-state part is the rest, which is negative where the hole is better screened. Satellites, multiplets and vibrations are left out.", "method": "Plane-wave PAW DFT in VASP 6.6.1, in r²SCAN, RPBE and PBEsol, all on that one structure, with a cutoff of 450 eV, real-space projectors, Gaussian smearing of 0.15 eV, a shifted 3×3 mesh, and the Coulomb kernel cut off across the vacuum. The PAW files are Si_GW, Co, Hf_sv_GW and Cl_GW. Each energy is the difference of two self-consistent total energies, with and without the hole (ΔSCF). The hole is spherical and has no spin, and the rest of the core is frozen. The runs have no spin. The electron goes to the Fermi level. Our own classical correction, for a charge and its mirror image with the calculated dipole, takes out the repulsion of the hole's periodic images. Charges are Bader's, from critic2, and count the hole's own. They're only a rough guide to a shift, since a hole makes its atom's basin swell, and the border between two atoms of one element moves easily. So a species' gain of Bader electrons overstates what the hole draws from the slab, most of all where its atom is bonded to the surface. A bond here is a distance within about 0.4 Å of the sum of two covalent radii.", "scale": "The calculation gives only differences, so each functional is made to match one measured line of each element, which no shift depends on: Hf 4f7/2 at 14.2 eV from the Fermi level in hafnium (as given by the X-Ray Data Booklet); Cl 2p3/2 at 207.39 eV in HCl gas (as given by Beach, 1985); Si 2p3/2 at 107.1 eV in SiH4 gas (our estimate from the 107.3 eV that Ozaki et al., 2016 give for Si 2p, which we take for the doublet's centre); Co 2p3/2 at 778.06 eV from the Fermi level in CoTe₂ (as given by Shelke et al., 2025).", "known_errors": "Our lab check was on faces of metals, clean and with atoms or small molecules. r²SCAN missed 19 measured shifts of the substrate's own top atoms by 0.07 eV on average, or 20% of their mean size (RPBE by 0.06 eV and PBEsol by 0.06 eV), and by 0.1 at most, and had the right sign in 15 of the 15 of 0.2 eV or more. It missed 34 binding energies by 0.20 eV on average, or 0.05% (RPBE by 0.26 eV and PBEsol by 0.27 eV), and by 0.7 at most. In a change of those from one species or surface to another it missed by 0.29 eV, or 23% of the changes' mean size. That met our own marks. It had no case like this one, with such a species on this sort of substrate, so these values' errors may be larger. A transition metal's own line in a compound is less sure: r²SCAN missed 6 measured shifts of Ti, Cr, Fe and Co between gases by 0.45 eV on average, or 18% (HSE06 by 0.30 eV). The scale of Hf and Co is set in a metallic crystal, and carries over to other materials less well. On such scales r²SCAN's binding energies of gases were off from measurements by -0.1 to +0.1 eV for Sn, -1.2 to -0.3 eV for Ti, -1.1 to -0.3 eV for Cr, +0.3 to +0.4 eV for Fe and +0.2 to +0.9 eV for Co (at most 0.3%), and no other element was tested. A distance between such a line and another element's has that error too, and shifts between like compounds should be surer. On the molecules by which we chose the PAW files, r²SCAN's shifts differed on average from those of all-electron PySCF, whose whole core relaxes, by 0.04 eV for Hf (2%; 3 molecules; 0.25 eV in the final-state part alone), 0.09 eV for Cl (3%; 7 molecules; 0.03 eV in the final-state part alone), 0.18 eV for Si (7%; 6 molecules; 0.11 eV in the final-state part alone) and 0.04 eV for Co (5%; 2 molecules; 0.17 eV in the final-state part alone). In tests on Al, Cu or Ru, a line moved by 0.02 eV on average and 0.07 at most with the holes twice as far apart, at the same coverage (6 holes, in PBEsol); by 0.01 eV on average and 0.02 at most with a finer k-mesh (6 holes, in PBEsol); by 0.04 eV on average and 0.14 at most with a cutoff of 600 eV and exact projectors (6 holes, in r²SCAN). At the top of a tall species the holes' distance moved one by 0.11 eV. No thicker slab of a metal was tested. No shift of a surface species from a free molecule was checked against measurements, and such a one also has the error of the face's vacuum level. The lines are for this coverage, and include the field of the species in the other cells. In three PBEsol tests outside metals, a quarter of the coverage moved a line by 0.14 to 0.37 eV, or 14 to 27% of the species' change to the vacuum level. A line also depends on its structure: bonds 0.02 Å shorter moved one molecule's Hf 4f by 0.22 eV.", "not_calculated": "The lines of 2 further sorts of atom in or beside the species.", "substrate": {"about": "Its own lines are of a hole in a supercell of 81 atoms of the bulk crystal, at the slab's calculated lattice. The scales' crystals have lattices of their own, so even a pure metal's line can differ a little from the one that sets its scale.", "binding_energy_eV": {"Co 2p3/2": {"r²SCAN": 778.54, "RPBE": 778.61, "PBEsol": 778.59}, "Si 2p3/2": {"r²SCAN": 99.39, "RPBE": 99.5, "PBEsol": 99.58}}, "clean_face's_work_function_eV": {"r²SCAN": 5.29, "RPBE": 5.06, "PBEsol": 5.2}, "work_function_with_the_species_in_r²SCAN_eV": 5.29}, "lines": [{"line": "Hf 4f7/2", "atom": "Hf1", "which_is": "Hf in Cl3Hf, bonded to 3 Cl, and to 4 Si and 3 Co of the surface", "atoms_like_it_with_itself": 1, "bond_lengths_ang": {"Cl": [2.33, 2.51, 2.51], "surface Si": [2.68, 2.8, 2.8, 3.05], "surface Co": [2.93, 2.93, 3.14]}, "height_over_the_clean_face's_outermost_heavy_atom_ang": 1.5, "binding_energy_eV": {"r²SCAN": 15.64, "RPBE": 15.52, "PBEsol": 15.46}, "shifts": [{"from": "free HfCl4's Hf bonded to 4 Cl", "eV": {"r²SCAN": -3.34, "RPBE": -3.33, "PBEsol": -3.23}, "initial-state_part_in_r²SCAN_eV": -0.24, "final-state_part_in_r²SCAN_eV": -3.1}], "in_r²SCAN": {"bader_charge_without_and_with_the_hole_e": [2.01, 1.64], "species'_gain_of_bader_electrons_with_the_hole": 1.24, "correction_for_the_hole's_images_already_included_eV": 0.0}}, {"line": "Cl 2p3/2", "atom": "Cl2", "which_is": "Cl, bonded to Si and Co of the surface", "atoms_like_it_with_itself": 1, "bond_lengths_ang": {"surface Si": [2.16], "surface Co": [2.42]}, "height_over_the_clean_face's_outermost_heavy_atom_ang": 1.6, "binding_energy_eV": {"r²SCAN": 198.83, "RPBE": 198.86, "PBEsol": 198.92}, "shifts": [{"from": "free HfCl4's Cl bonded to Hf", "eV": {"r²SCAN": -2.01, "RPBE": -2.11, "PBEsol": -2.02}, "initial-state_part_in_r²SCAN_eV": 0.78, "final-state_part_in_r²SCAN_eV": -2.79}], "in_r²SCAN": {"bader_charge_without_and_with_the_hole_e": [-0.66, -0.08], "species'_gain_of_bader_electrons_with_the_hole": 0.49, "correction_for_the_hole's_images_already_included_eV": -0.01}}, {"line": "Cl 2p3/2", "atom": "Cl3", "which_is": "Cl in Cl3Hf, bonded to Hf, and to Si of the surface", "atoms_like_it_with_itself": 2, "bond_lengths_ang": {"Hf": [2.51], "surface Si": [2.34]}, "height_over_the_clean_face's_outermost_heavy_atom_ang": 2.3, "binding_energy_eV": {"r²SCAN": 198.77, "RPBE": 198.81, "PBEsol": 198.85}, "shifts": [{"from": "free HfCl4's Cl bonded to Hf", "eV": {"r²SCAN": -2.07, "RPBE": -2.16, "PBEsol": -2.09}, "initial-state_part_in_r²SCAN_eV": 0.69, "final-state_part_in_r²SCAN_eV": -2.76}], "in_r²SCAN": {"bader_charge_without_and_with_the_hole_e": [-0.66, -0.06], "species'_gain_of_bader_electrons_with_the_hole": 0.57, "correction_for_the_hole's_images_already_included_eV": -0.02}}, {"line": "Cl 2p3/2", "atom": "Cl4", "which_is": "Cl in Cl3Hf, bonded to Hf", "atoms_like_it_with_itself": 1, "bond_lengths_ang": {"Hf": [2.33]}, "height_over_the_clean_face's_outermost_heavy_atom_ang": 3.5, "binding_energy_eV": {"r²SCAN": 198.25, "RPBE": 198.34, "PBEsol": 198.37}, "shifts": [{"from": "free HfCl4's Cl bonded to Hf", "eV": {"r²SCAN": -2.59, "RPBE": -2.63, "PBEsol": -2.56}, "initial-state_part_in_r²SCAN_eV": -0.43, "final-state_part_in_r²SCAN_eV": -2.16}], "in_r²SCAN": {"bader_charge_without_and_with_the_hole_e": [-0.59, 0.04], "species'_gain_of_bader_electrons_with_the_hole": 0.67, "correction_for_the_hole's_images_already_included_eV": -0.09}}, {"line": "Si 2p3/2", "atom": "Si5", "which_is": "surface Si bonded to 3 Co and 2 Si, and to Cl and Hf of the species", "atoms_like_it_with_itself": 2, "bond_lengths_ang": {"Co": [2.23, 2.26, 2.27], "Si": [2.53, 2.55], "species Cl": [2.34], "species Hf": [2.8]}, "height_over_the_clean_face's_outermost_heavy_atom_ang": -0.1, "binding_energy_eV": {"r²SCAN": 99.47, "RPBE": 99.55, "PBEsol": 99.65}, "shifts": [{"from": "the substrate's own line", "eV": {"r²SCAN": 0.08, "RPBE": 0.05, "PBEsol": 0.07}, "initial-state_part_in_r²SCAN_eV": 0.15, "final-state_part_in_r²SCAN_eV": -0.07}], "in_r²SCAN": {"bader_charge_without_and_with_the_hole_e": [0.62, -0.27], "correction_for_the_hole's_images_already_included_eV": 0.0}}, {"line": "Co 2p3/2", "atom": "Co6", "which_is": "surface Co bonded to 7 Si, and to Hf of the species", "atoms_like_it_with_itself": 3, "bond_lengths_ang": {"Si": "2.26 to 2.37", "species Hf": [2.93]}, "height_over_the_clean_face's_outermost_heavy_atom_ang": -0.6, "binding_energy_eV": {"r²SCAN": 778.43, "RPBE": 778.49, "PBEsol": 778.48}, "shifts": [{"from": "the substrate's own line", "eV": {"r²SCAN": -0.11, "RPBE": -0.12, "PBEsol": -0.11}, "initial-state_part_in_r²SCAN_eV": 0.03, "final-state_part_in_r²SCAN_eV": -0.14}], "in_r²SCAN": {"bader_charge_without_and_with_the_hole_e": [-1.08, -0.8], "range_of_the_like_atoms'_initial-state_shifts_from_this_one_eV": [-0.1, 0.0], "correction_for_the_hole's_images_already_included_eV": 0.0}}, {"line": "Si 2p3/2", "atom": "Si7", "which_is": "surface Si bonded to 4 Co and 2 Si, and to Hf of the species", "atoms_like_it_with_itself": 1, "bond_lengths_ang": {"Co": [2.24, 2.3, 2.3, 2.3], "Si": [2.56, 2.56], "species Hf": [3.05]}, "height_over_the_clean_face's_outermost_heavy_atom_ang": -1.5, "binding_energy_eV": {"r²SCAN": 99.33, "RPBE": 99.44, "PBEsol": 99.52}, "shifts": [{"from": "the substrate's own line", "eV": {"r²SCAN": -0.06, "RPBE": -0.06, "PBEsol": -0.06}, "initial-state_part_in_r²SCAN_eV": 0.01, "final-state_part_in_r²SCAN_eV": -0.07}], "in_r²SCAN": {"bader_charge_without_and_with_the_hole_e": [0.6, -0.46], "correction_for_the_hole's_images_already_included_eV": 0.0}}, {"line": "Co 2p3/2", "atom": "Co8", "which_is": "surface Co bonded to 7 Si, and to Cl of the species", "atoms_like_it_with_itself": 1, "bond_lengths_ang": {"Si": "2.31 to 2.39", "species Cl": [2.42]}, "height_over_the_clean_face's_outermost_heavy_atom_ang": -0.5, "binding_energy_eV": {"r²SCAN": 778.27, "RPBE": 778.33, "PBEsol": 778.34}, "shifts": [{"from": "the substrate's own line", "eV": {"r²SCAN": -0.27, "RPBE": -0.28, "PBEsol": -0.26}, "initial-state_part_in_r²SCAN_eV": -0.08, "final-state_part_in_r²SCAN_eV": -0.19}], "in_r²SCAN": {"bader_charge_without_and_with_the_hole_e": [-0.77, -0.52], "correction_for_the_hole's_images_already_included_eV": 0.0}}], "agreement_of_the_functionals": {"shifts_whose_sign_they_agree_on": 6, "shifts_whose_sign_they_disagree_on": 0, "other_shifts_within_0.1_eV_of_zero_in_one_or_more": 2, "their_mean_span": "0.05 eV, or 4% of the shifts' mean size"}, "clean_face's_top_atoms'_binding_energies_in_r²SCAN_eV": ["Si bonded to 3 Co and 3 Si, 0.0 Å deep: 98.54", "Co bonded to 7 Si, 0.7 Å deep: 778.24", "Si bonded to 4 Co and 3 Si, 1.4 Å deep: 99.23", "Si bonded to 4 Co, 2.9 Å deep: 99.33"], "structure": {"about": "In Å, with z along the outward normal. The atoms with lines are numbered, and the rest of the species and the slab's nearest atoms follow.", "cell_ang": [[11.259, 0.0, 0.0], [-5.629, 9.75, 0.0], [0.0, 0.0, 22.0]], "atoms": ["Hf1 0.00 0.00 0.00", "Cl2 -5.63 0.08 0.12", "Cl3 1.96 1.39 0.75", "Cl4 0.01 -1.28 1.95", "Si5 -1.95 1.24 -1.59", "Co6 -1.82 -0.98 -2.08", "Si7 0.00 0.04 -3.05", "Co8 -5.63 -1.06 -2.02", "Cl -1.97 1.38 0.75", "Si -5.63 1.24 -1.70", "Co -3.77 2.24 -2.40", "Co 0.00 0.06 -5.29", "Co 0.00 2.20 -2.24", "Si -3.65 -2.16 -1.50", "Si 0.00 -2.23 -1.49", "Co 1.82 -0.98 -2.08", "Si -5.63 -3.17 -2.95", "Si -3.74 0.00 -2.91", "Si -7.61 -2.16 -1.50", "Si -7.51 0.00 -2.91", "Si 1.94 1.24 -1.59", "Si -1.87 -1.01 -4.45", "Si -1.87 -3.16 -2.99", "Si -5.63 -1.02 -4.40", "Si -1.85 3.34 -3.00", "Si 1.87 -1.01 -4.45", "Si 0.00 2.24 -4.54"]}, "run_times": ["the ground state of a slab in VASP, in PBEsol and then RPBE and then r²SCAN (86 atoms): 2,974 s on 16 vCPUs (AMD EPYC).", "a core hole of a slab in VASP, in PBEsol and then RPBE and then r²SCAN, 8 runs (86 atoms): 1,394 to 2,441 s each on 16 vCPUs (AMD EPYC, Intel Xeon)."]}